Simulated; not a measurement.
{"formula": "Sc2Zr2Ir3", "space_group": "R-3m", "property": "Mössbauer parameters", "of": {"nucleus": "193Ir"}, "method": {"name": "r²SCAN", "program": "dft", "known_error": "These runs use's own PAW data, which differ from the ground state's."}, "notes": ["Spin–orbit coupling is left out, which can move the gradients at and beside Ir. In our tests it moved some heavy elements' by next to nothing, and Bi's in Bi₂Se₃ by over half."], "structure": {"cell": {"a": 4.574, "c": 22.325}, "sites": [["Sc", "6c", 0, 0, 0.1294], ["Zr", "6c", 0, 0, 0.3802], ["Ir", "3a", 0, 0, 0], ["Ir", "6c", 0, 0, 0.2536]], "relaxed_in": "r²SCAN", "starting_structure": "a calculated one from the Alexandria database"}, "values": {"sites": {"Ir1": {"isomer_shift_mm_per_s": 1.22, "quadrupole_splitting_mm_per_s": -0.73, "Vzz_1e21_V_per_m2": -4.75, "asymmetry": 0, "Vzz_axis": "along c (towards a neighbouring Sc)"}, "Ir2": {"isomer_shift_mm_per_s": 2.19, "quadrupole_splitting_mm_per_s": -0.51, "Vzz_1e21_V_per_m2": -3.3, "asymmetry": 0, "Vzz_axis": "along c (along its bonds to Sc and Zr)"}}, "mean_isomer_shift_mm_per_s": 1.86}, "ground_state": {"method": "r²SCAN", "program": "dft", "energy_above_hull_meV_per_atom": 0, "magnetic_order": "none"}, "notes_on_the_results": {"notes": ["The parameters are for atoms at rest. Velocities are for the γ ray of 73 keV. The splitting has the sign of eQVzz, for the ground level's tabulated quadrupole moment Q of +751 mb (Stone, IAEA, INDC(NDS)-0833, 2021). A site's number counts its element's sites in the structure's order.", "By Löwdin's projections in the DFT code, Ir1's d orbitals hold 8.03 electrons, and dxy + dx²−y² − (dxz + dyz)/2 − dz² is −0.05, with z along the axis of Vzz; Ir2's d orbitals hold 8.06 electrons, and dxy + dx²−y² − (dxz + dyz)/2 − dz² is 0.00, with z along the axis of Vzz. These counts move charge from anions to cations, so they compare only between sites with like neighbours, and to about 0.03 electron. A positive imbalance makes Vzz more positive, but uneven p orbitals, which aren't counted, often outweigh it.", "The isomer shift is against Ir metal, from the density at the nucleus by a straight line that is fitted to the measured shifts of 7 sites. So few sites make the known error itself unsure, and five of them are complex ions, which we calculated in salts of our own choice."]}, "run_times": {"this_property": ["r²SCAN single point with electric field gradients (7 atoms, 2,916 k-points): 2.5 min on 4 vCPUs (Intel Xeon).", "r²SCAN single point with electric field gradients on a coarser k-mesh as a check (7 atoms, 1,372 k-points): 91 s on 4 vCPUs (Intel Xeon).", "r²SCAN single point (7 atoms, 864 k-points): 15 s on 4 vCPUs (AMD EPYC).", "Together these used 17 vCPU-minutes."]}}